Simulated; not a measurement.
{"formula": "TlVCl3", "space_group": "P6_3/mmc", "property": "magnetocrystalline anisotropy and orbital moments", "method": {"name": "r²SCAN with spin–orbit coupling, in the projected form, by second variation, without the spins' canting", "program": "dft", "known_error": "On insulators with first-row d³ or high-spin d⁵ ions in our tests, it missed the measured anisotropy by up to 0.35 meV per magnetic atom. On eight of those in the DFT code, second variation missed by up to 0.13 meV, which was half of that crystal's measured value, and gave the wrong sign for one with a tiny anisotropy. r²SCAN has no unique form for spins that can tilt. On 60 random magnets with small cells, in the DFT code but with older PAW data and coarser k-meshes, the spin–orbit part in its multicollinear form, which we trust less, differed from the projected form's by a median of 21%, and had the other sign for 6."}, "notes": ["These values belong to the calculated collinear order, which may well not be the real one, and another order would have others.", "Spin–orbit coupling is added to the collinear state by second variation. In r²SCAN the spin moments within atomic spheres are V ±2.38 μB. This calculation leaves out the U, so its moments and gap differ from the ground state's. Without spin–orbit coupling, and on a rough k-mesh, the gap is about 2.2 eV.", "The anisotropy is for 0 K, and includes the dipolar energy. We haven't tested the orbital moments against measurements.", "The remaining notes are on the crystal's structure and ground state.", "In our tests on five chlorides and bromides, the gap in r²SCAN with a U was up to 1.5 eV too narrow.", "With spin–orbit coupling a gap in r²SCAN+U+rVV10 is usually too narrow, so it needn't be nearer the real one than the gap without.", "r²SCAN+U+rVV10 can choose the wrong magnetic order, or give one to a crystal that really has none."], "structure": {"cell": {"a": 6.887, "c": 5.932}, "sites": [["Tl", "2c", "1/3", "2/3", 0.25], ["V", "2a", 0, 0, 0], ["Cl", "6h", 0.8341, 0.6682, 0.25]], "relaxed_in": "r²SCAN+U+rVV10 (U = 1 eV on V)", "starting_structure": "a calculated one from the Materials Project"}, "values": {"anisotropy_constant_MJ_per_m3": -0.078, "anisotropy_energy_meV_per_magnetic_atom": -0.059, "easy_plane_at_right_angles_to": "c", "direction_is_clear_of_the_known_error": false, "orbital_moments_μB": {"spins along c": {"V": -0.025}, "spins along b": {"V": -0.022}}}, "ground_state": {"method": "r²SCAN+U+rVV10", "program": "dft", "energy_above_hull_meV_per_atom": 0, "magnetic_order": "antiferromagnetic"}, "notes_on_the_results": {"notes": ["In the calculated order, spins are opposed in all of the V–V pairs at 2.97 Å. The real crystal's pattern can be another.", "The spins come out lying in the plane at right angles to c. Along c they cost 0.059 meV per magnetic atom more, so K = −0.078 MJ/m³. In our tests on insulators semilocal functionals have missed by as much as this K, so which direction is easiest is in some doubt. The order has less symmetry than the crystal, and this is for the domain whose spins are reversed by the shortest step along [110] and kept by that along b.", "In meV per magnetic atom, the energy along b less that along c is made of −0.018 from spin–orbit coupling in second variation and −0.041 from the dipolar fields between the atoms (without a sample's shape). Half the change in each element's spin–orbit energy is Tl −0.004, V −0.007, Cl −0.007. That splits what two elements cause together equally between them, and would add up to the first part if second order were exact.", "Orbital moments are means over a site's atoms, projected on orthogonalised (Löwdin) atomic orbitals, in second variation, and positive where parallel to the atom's spin.", "The dipolar part is summed over the spin density of the run without spin–orbit coupling. It leaves out each atom's field on itself, taking an atom to be all the points that lie nearest to it. With touching spheres as the atoms, it would be −0.043 meV per magnetic atom, in place of −0.041.", "In its projected form, r²SCAN sees the spin density only along the direction that is being tested, so a tilt of the spins away from that direction has no exchange field. Symmetry lets the spins cant when they lie along some of these directions. The projected form leaves out the energy of that canting, which can exceed the whole anisotropy, and reverse its sign. Second variation in the multicollinear form, which includes canting but can also give an ion a false anisotropy, above all one of spin ½, would make the whole energy along b less that along c −0.074 meV per magnetic atom, in place of −0.059.", "The finest k-mesh has 192 points, with a smearing of 0.05 eV. The directions are compared by their free energies at that smearing. The PAW data and the cutoff, of 429 eV, are the defaults of the DFT code."]}, "run_times": {"this_property": ["r²SCAN single point (20 atoms, 24 k-points, spin-polarised): 12 s on 8 vCPUs (Intel Xeon).", "NumPy and SciPy, dipolar sum over the spin density: 9 s on 8 vCPUs (Intel Xeon).", "r²SCAN single point with force-theorem magnetic anisotropy, continued from the converged state, 3 runs (20 atoms, 24 k-points, spin-polarised): from 48 s to 2.8 min (192-point k-mesh for the non-self-consistent bands) on 8 vCPUs (Intel Xeon), summing to 5.8 min.", "Together these used 49 vCPU-minutes."]}}